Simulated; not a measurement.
{"formula": "CeFeF6", "space_group": "Fm-3m", "property": "refractive index and optical absorption", "method": {"name": "r²SCAN+U by independent particles, moved to HSE06's gap, without excitons, local fields, phonons or spin–orbit coupling", "program": "dft", "known_error": "We have no test on magnets, and in our tests on 54 other crystals with direct gaps over 1.2 eV, it missed the refractive index measured below the gap by 3% on average."}, "notes": ["Spin–orbit coupling, which is left out, splits a partly filled f shell, and may change the gap and this spectrum markedly.", "HSE06 can hold up moments and open a false gap in a compound that is really a metal, as many with one d electron or a mixed valence are.", "The onsets share the error of HSE06's gap. In our tests on 44 magnetic insulators of 3d metals, HSE06 missed the measured gap, mostly an edge of absorption, by 0.7 eV on average, and was usually too wide.", "The remaining notes are on the crystal's structure and ground state.", "In our tests on five chlorides and bromides, the gap in r²SCAN with a U was up to 1.5 eV too narrow. We have tested no fluoride, whose gap may be several eV too narrow.", "r²SCAN+U can choose the wrong magnetic order, or give one to a crystal that really has none."], "caution": "Some of these results are doubtful; see the notes after them.", "structure": {"cell": {"a": 8.486}, "sites": [["Ce", "4a", 0, 0, 0], ["Fe", "4b", 0.5, 0.5, 0.5], ["F", "24e", 0.2717, 0, 0]], "relaxed_in": "r²SCAN+U (U = 1 eV on Ce and 2.5 eV on Fe)", "starting_structure": "a calculated one from the Alexandria database"}, "values": {"refractive_index_at_long_wavelengths": 1.4, "electronic_permittivity": 1.96, "refractive_index_at_589_nm": 1.41, "abbe_number": null, "onset_of_direct_absorption_at_1_per_μm_eV": 7.23, "onset_above_band_gap_eV": 5.12, "onset_of_direct_absorption_at_10_per_μm_eV": 7.49, "direct_absorption_at_589_nm_per_μm": 0, "efficiency_of_an_ideal_solar_cell_0.5_μm_thick_by_direct_absorption_percent": 0.0}, "ground_state": {"method": "r²SCAN+U", "program": "dft", "energy_above_hull_meV_per_atom": 80, "magnetic_order": "ferromagnetic"}, "notes_on_the_results": {"notes": ["Every transition is moved up by 2.76 eV, which makes the least direct gap 5.05 eV, as in HSE06. The band gap in HSE06 is 2.11 eV, and without a phonon or the flip of a spin nothing is absorbed between the two.", "The transition across r²SCAN+U's least direct gap, at L, is forbidden or nearly so: its Kane energy 2|p|²/m is under 0.01 eV. No transition at that point up to 3.0 eV higher has a mean Kane energy of 1 eV.", "Direct absorption that is under 1 per μm, but can still matter in a thick piece, begins at the least direct gap of 5.05 eV.", "Up to 12 eV, the mean ε₂, smoothed by 0.1 eV, has peaks of 0.38 at 7.5 eV, 2.3 at 8.2 eV, 1.5 at 9.1 eV and 1.6 at 10.4 eV.", "The index rises by 0.0057 from 656 to 486 nm, for an Abbe number of 71.6, which doesn't count, since with the flip of a spin the crystal could absorb some of that light across its band gap.", "Sunlight (AM1.5G) offers 12.2 mA/cm² above the band gap of 2.11 eV, of which a film 500 nm thick on a mirror, with no reflection at its front, absorbs 0.0 by direct transitions. With only the radiative loss of a perfect absorber with that gap, a film's efficiency would be 0.0%. That is as uncertain as the absorption near the edge.", "The shift exceeds the gap that it corrects, so the strength of the absorption near the edge is uncertain. Where that absorption is strong, the index is uncertain too, even at long wavelengths. In a magnet one shift for all transitions is crude, and those within an ion's own shell, which colour many such crystals, are missing. r²SCAN+U misplaces the f levels of Ce, so the transitions from or to them are unreliable."]}, "run_times": {"this_property": ["HSE06 single point with band energies (8 atoms, 4×4×4 k-mesh, bands at 1 k-point, spin-polarised): 27 s on 16 vCPUs (AMD EPYC).", "r²SCAN+U single point with independent-particle optics, 2 runs (8 atoms, 8×8×8 k-mesh, spin-polarised): 74 s (1 k-point for the optics, 31 empty bands) and 5.8 min (48 empty bands, k·p interpolation between the k-points) on 4 vCPUs (Intel Xeon).", "Together these used 35 vCPU-minutes."]}}